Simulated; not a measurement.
{"formula": "Zr2InC", "space_group": "P6_3/mmc", "property": "the elastic constants, and the bulk, shear and Young's moduli", "method": {"name": "small strains, starting from the crystal as relaxed in SCAN", "program": "VASP 6.6.1", "run_in": "SCAN", "as_run": ["VASP strained the relaxed crystal, in SCAN."], "in_general": "The cell is strained slightly along each independent direction, its atoms are relaxed, and the elastic constants are read from the stresses, in the ground state's own method and magnetic order. The moduli are Hill's means for a dense polycrystal at 0 K. They say how a perfect crystal gives at first, and nothing of when it yields or breaks. Our DFT code, VASP or ABINIT gives the forces and stresses, and our own scripts fit the constants to them. Outside our DFT code they also relax the atoms, and they correct VASP's stress for its cutoff."}, "notes": ["VASP strained the relaxed crystal, in SCAN."], "values": {"bulk_modulus_in_GPa": 129, "shear_modulus_in_GPa": 89, "Young's_modulus_in_GPa": 217}, "structure": {"cell": {"a": 3.36, "c": 14.964}, "sites": [["Zr", "4f", "1/3", "2/3", 0.5828], ["In", "2c", "1/3", "2/3", 0.25], ["C", "2a", 0, 0, 0]], "relaxed_in": "SCAN", "starting_structure": "a calculated one from the Materials Project"}, "notes_on_the_results": {"notes": ["Elastic constants in GPa (atoms relaxed under strains of about 2%, x along a and y in the plane of a and b): C₁₁ = 267, C₁₂ = 67.7, C₁₃ = 65.0, C₃₃ = 234, C₄₄ = 79.1.", "A polycrystal, by Hill's mean: bulk modulus 129 GPa, shear modulus 89.1 GPa, Young's modulus 217 GPa, Poisson's ratio 0.22."]}, "run_times": {"this_calculation": ["The learned potential PET-OMat, finite-difference Hessian to precondition DFT's relaxation, 4 runs (8 atoms): 7 to 8 s each on 4 vCPUs (AMD EPYC), summing to 30 s.", "VASP, SCAN relaxation in a fixed cell for the elastic constants, 2 runs (8 atoms, 2,000 k-points): 11 min (3 steps) and 23 min (5 steps) on 16 vCPUs (AMD EPYC).", "VASP, SCAN relaxation in a fixed cell for the elastic constants, 2 runs (8 atoms, 2,000 k-points): 53 min (5 steps) and 61 min (4 steps) on 32 vCPUs (AMD EPYC).", "Together these used 70 vCPU-hours."]}}